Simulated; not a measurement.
{"formula": "YSc(BO3)2", "space_group": "R-3", "property": "electronic permittivity and Born charges", "method": {"name": "HSE06 perturbation theory, with the ions held, on the structure from r²SCAN", "program": "dft", "known_error": "In our tests of HSE06 on 19 crystals without moments, the electronic permittivity was typically 2% from the measured one, and at worst 35% too low."}, "notes": ["The indices and the reflectance, at normal incidence, hold well below the gap and above the vibrations, and the polarisability is by Clausius and Mossotti's relation. A single permittivity is a mean over directions, and the single index and the reflectance follow from the mean electronic permittivity. The principal indices are listed lowest first, and the birefringence is their spread.", "Tensors have x along a and y in the plane of a and b, and a Born tensor is that of the atom at its site's listed position, with a row for each direction of the field.", "The structure's stability wasn't tested in HSE06.", "The remaining notes are on the crystal's structure and ground state.", "The gap in r²SCAN is typically 20 to 30% too narrow, by our tests."], "values": {"electronic_permittivity": 3.22, "refractive_index": 1.79, "principal_refractive_indices": [1.738, 1.822, 1.822], "birefringence": 0.084, "reflectance_below_the_gap": 0.081, "electronic_polarisability_Å3_per_formula_unit": 11.1, "electronic_permittivity_tensor": [[3.32, 0, 0], [0, 3.32, 0], [0, 0, 3.02]], "born_charges_e": [{"site": "Y", "mean": 3.94, "tensor": [[3.86, 0.06, 0], [-0.06, 3.86, 0], [0, 0, 4.1]]}, {"site": "Sc", "mean": 3.86, "tensor": [[3.87, -0.14, 0], [0.14, 3.87, 0], [0, 0, 3.85]]}, {"site": "B", "mean": 2.24, "tensor": [[2.98, 0.05, 0], [-0.05, 2.98, 0], [0, 0, 0.78]]}, {"site": "O", "mean": -2.05, "tensor": [[-1.97, 0.31, 0.45], [0.32, -2.59, 0.32], [0.45, 0.28, -1.58]]}]}, "structure": {"cell": {"a": 4.869, "c": 15.94}, "sites": [["Y", "3a", 0, 0, 0], ["Sc", "3b", 0, 0, 0.5], ["B", "6c", 0, 0, 0.245], ["O", "18f", 0.0194, 0.292, 0.2463]], "relaxed_in": "r²SCAN", "starting_structure": "a calculated one from the Materials Project"}, "ground_state": {"method": "r²SCAN", "program": "dft", "energy_above_hull_meV_per_atom": 11, "magnetic_order": "none"}, "run_times": {"this_property": ["HSE06 single point (10 atoms, 25 k-points): 5 s on 16 vCPUs (Intel Xeon).", "HSE06 DFPT permittivity and Born charges with their ground state (10 atoms, 25 k-points, further k-points of its own for the field's response): 20 s on 16 vCPUs (Intel Xeon).", "Together these used 6.7 vCPU-minutes."]}}